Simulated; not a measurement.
{"formula": "SrWON2", "space_group": "P2_1/c", "property": "electric field gradients and quadrupole couplings", "method": {"name": "r²SCAN", "program": "dft", "known_error": "In our tests on 74 crystals, 83 quadrupole couplings of various elements lay typically 10% from the measured ones, and within 25% four times in five, though small ones can be far off."}, "notes": ["The gradients are for atoms at rest. Vzz is the tensor's principal value of largest size. A coupling is the size of eQVzz/h, for the isotope's tabulated quadrupole moment Q (Stone, IAEA, INDC(NDS)-0833, 2021). A site's number counts its element's sites in the structure's order.", "Spin–orbit coupling is left out, which can move the gradients at and beside W. In our tests it moved some heavy elements' by next to nothing, and Bi's in Bi₂Se₃ by over half.", "We haven't compared a gradient at W1 and W2 with measurement, so the known error doesn't cover it.", "The remaining notes are on the crystal's structure and ground state.", "The gap in r²SCAN is typically 20 to 30% too narrow, by our tests."], "caution": "Some of these results are doubtful; see the notes after them.", "structure": {"cell": {"a": 7.869, "b": 8.291, "c": 11.148, "beta": 134.76}, "sites": [["Sr", "4e", 0.2407, 0.0036, 0.4945], ["Sr", "4e", 0.2504, 0.5044, 0.5023], ["W", "4e", 0.2607, 0.2278, 0.248], ["W", "4e", 0.2625, 0.7281, 0.2645], ["O", "4e", 0.0392, 0.7423, 0.9917], ["O", "4e", 0.0407, 0.2388, 0.7981], ["N", "4e", 0.236, 0.0107, 0.2404], ["N", "4e", 0.2436, 0.5107, 0.2499], ["N", "4e", 0.4733, 0.7461, 0.9944], ["N", "4e", 0.474, 0.2444, 0.7294]], "relaxed_in": "r²SCAN", "starting_structure": "a calculated one from the Open Quantum Materials Database"}, "values": {"sites": {"Sr1": {"Vzz_1e21_V_per_m2": -2.76, "asymmetry": 0.43, "isotope": "87Sr", "quadrupole_coupling_size_MHz": 20.4, "highest_NQR_line_MHz": 3.35}, "Sr2": {"Vzz_1e21_V_per_m2": -2.67, "asymmetry": 0.12, "isotope": "87Sr", "quadrupole_coupling_size_MHz": 19.7, "highest_NQR_line_MHz": 3.28}, "W1": {"Vzz_1e21_V_per_m2": 10.7, "asymmetry": 0.83}, "W2": {"Vzz_1e21_V_per_m2": 11.5, "asymmetry": 0.64}, "O1": {"Vzz_1e21_V_per_m2": 5.65, "asymmetry": 0.28, "isotope": "17O", "quadrupole_coupling_size_MHz": 3.5, "highest_NQR_line_MHz": 1.03}, "O2": {"Vzz_1e21_V_per_m2": 5.9, "asymmetry": 0.29, "isotope": "17O", "quadrupole_coupling_size_MHz": 3.65, "highest_NQR_line_MHz": 1.08}, "N1": {"Vzz_1e21_V_per_m2": -2.74, "asymmetry": 0.58, "Vzz_axis": "towards a neighbouring W", "isotope": "14N", "quadrupole_coupling_size_MHz": 1.36, "highest_NQR_line_MHz": 1.21}, "N2": {"Vzz_1e21_V_per_m2": -2.68, "asymmetry": 0.99, "isotope": "14N", "quadrupole_coupling_size_MHz": 1.33, "highest_NQR_line_MHz": 1.32}, "N3": {"Vzz_1e21_V_per_m2": 2.73, "asymmetry": 0.26, "Vzz_axis": "along a", "isotope": "14N", "quadrupole_coupling_size_MHz": 1.35, "highest_NQR_line_MHz": 1.1}, "N4": {"Vzz_1e21_V_per_m2": 2.66, "asymmetry": 0.13, "Vzz_axis": "at 88° to its shortest bond (to W)", "isotope": "14N", "quadrupole_coupling_size_MHz": 1.31, "highest_NQR_line_MHz": 1.03}}}, "ground_state": {"method": "r²SCAN", "program": "dft", "energy_above_hull_meV_per_atom": 15, "magnetic_order": "none"}, "notes_on_the_results": {"notes": ["By Löwdin's projections, N1's p orbital along the axis of Vzz holds 1.42 electrons, and the two across it 1.34 each on average; N2's p orbital along the axis of Vzz holds 1.42 electrons, and the two across it 1.34 each on average; N3's p orbital along the axis of Vzz holds 1.31 electrons, and the two across it 1.41 each on average. These counts move charge from anions to cations, so they compare only between sites with like neighbours, and to about 0.03 electron. In our tests an imbalance of under 0.2 electron followed the gradient poorly.", "Where the asymmetry is near 1, Vzz's sign and axis say little.", "The remaining notes are on the crystal's structure and ground state.", "The crystal lies 15 meV per atom above another structure of this formula, one from OQMD in space group P1."]}, "run_times": {"this_property": ["r²SCAN single point with electric field gradients (40 atoms, 90 k-points): 18 s on 16 vCPUs (Intel Xeon).", "r²SCAN single point (40 atoms, 90 k-points): 43 s on 16 vCPUs (Intel Xeon).", "Together these used 16 vCPU-minutes."]}}